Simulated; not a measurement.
{"formula": "CsVF3", "space_group": "Pm-3m", "property": "magnetic ground state among collinear orders", "method": {"name": "r²SCAN+U (U = 1 eV on V)", "program": "dft", "known_error": "On oxides and halides with a U in our tests, it told rightly whether a magnet has a net moment or is an antiferromagnet in 158 of 184, missed measured ordered moments by 0.3 μB on average, and gave an order to 10 of 11 that really have none. Its competing phases and elements may have used any of our builds. Put on one zero, their energies agreed within 0.13 meV per atom in nine of ten, but about one magnetic run in fifty ended in another state."}, "notes": ["The moments are spins alone, and a site's is that within a sphere whose radius is about 0.4 of its atom's shortest bond.", "In our tests on five chlorides and bromides, the gap in r²SCAN with a U was up to 1.5 eV too narrow. We have tested no fluoride, whose gap may be several eV too narrow."], "caution": "Some of these results are doubtful; see the notes after them.", "structure": {"cell": {"a": 4.282}, "sites": [["Cs", "1a", 0, 0, 0], ["V", "1b", 0.5, 0.5, 0.5], ["F", "3c", 0, 0.5, 0.5]], "relaxed_in": "r²SCAN+U (U = 1 eV on V)", "starting_structure": "a calculated one from the Alexandria database"}, "values": {"magnetic_order": "antiferromagnetic", "kind_of_order_is_decided_in_this_method": true, "net_moment_μB_per_formula_unit": 0.0, "site_moments_μB": {"V": [2.32, -2.32]}, "list_of_orders": [{"order": "the ground state's order (spins opposed in all of the V–V pairs at 4.28 Å)", "energy_meV_per_magnetic_atom": -26}, {"order": "spins opposed in 2/3 of the V–V pairs at 4.28 Å", "energy_meV_per_magnetic_atom": -17.3}, {"order": "spins opposed in 1/3 of the V–V pairs at 4.28 Å", "energy_meV_per_magnetic_atom": -8.7}, {"order": "parallel spins", "energy_meV_per_magnetic_atom": 0}]}, "ground_state": {"method": "r²SCAN+U", "program": "dft", "energy_above_hull_meV_per_atom": 11}, "notes_on_the_results": {"notes": ["By their coarse meshes of k-points, the list's energies can be several meV off.", "The crystal lies 11 meV per atom above another structure of this formula, one built by analogy with a form of CsMnF₃, in space group P6_3/mmc.", "The lowest calculated mixture of competing phases rests on the fitted energy of V, with which that metal's compounds are usually off by 0.1 eV for each of its atoms, and seldom by over 0.3. Alloys and other metal-rich compounds of V are left out in r²SCAN+U, and one of them might lower the mixture.", "Spins are opposed in all of the V–V pairs at 4.28 Å and in none at 6.06 Å. The spins form alternating (111) layers, 2.5 Å apart. The pairs that F bridges at over 140° are V–F–V at 4.28 Å (180°), all opposed.", "This is the lowest state found from five collinear starts. The list's distances and energies, per V, are from rougher runs with fewer k-points, on the structure relaxed from parallel spins. With the full k-points, and relaxed only where that promised a gain, this state lies 26 meV per V below parallel spins. Relaxing this order promised next to no gain, so its structure is the one to which the parallel start relaxed. The list leaves out the state without moments, which lies at +3328."]}}